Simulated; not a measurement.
{"material": "perovskite BaTiO₃ with 1 Sn for Ti in 8 formula units, stress-free", "wanted": "its permittivity, soft modes and gap, as a capacitor's dielectric", "series": ["perovskite BaTiO₃ with 1 M for Ti in 8 formula units, stress-free: M changes", "perovskite ATiO₃ with 1 Sn for Ti in 8 formula units, stress-free: A changes", "perovskite BaTiO₃ with n times 1 Sn for Ti, with its cations in a quasi-random order, stress-free: the share changes"], "method": "Plane-wave PAW DFT in VASP 6.6.1 (a patched build, r10), at 0 K and without spin, in a neutral periodic cell, Ba₈Ti₇SnO₂₄. It has a cutoff of 600 eV, mostly the GW potentials, a correction for Pulay stress, and 8 k-points, moved a quarter of a step off Γ. The learned potential PET-MAD searched for distortions from 34 shaken starts, and PBEsol relaxed its lowest 3 minima and went on from the lowest. Each functional relaxed the atoms and the lattice itself, and went on downhill wherever a vibration at Γ was unstable, alone or with a strain, whose stiffness was taken from the learned potential. So only distortions with this cell's period were tried. Force constants are by central differences: along all 117 directions in PBEsol, and along the soft and polar ones (13 in r²SCAN+rVV10 and 12 in the LDA) in the others, with PBEsol's between the rest. Optical permittivities and Born charges are by perturbation theory, which VASP doesn't have for meta-GGAs. So each permittivity that is labelled r²SCAN+rVV10 has that functional's structure and forces, but PBEsol's optical part and Born charges on that structure. For fields of 1 MV/cm, the atoms are relaxed at fixed strain under the field's forces on their zero-field Born charges, with the symmetry that the field leaves. Gaps are on a finer mesh through Γ. A hybrid's is for the r²SCAN+rVV10 structure, as PBEsol's gap there plus the hybrid's change from it on a coarse mesh. The dielectric-dependent hybrid is PBE0 with its share of exact exchange set to 1 over PBEsol's mean optical permittivity there.", "definitions": "Permittivities are relative and at fixed strain, for one domain with classical ions at 0 K, and have no part from moving walls, hopping defects or carriers. a, b and c are the conventional axes of the ideal perovskite structure, as this cell deforms them. Where it shears them, values along a, b and c are along the three perpendicular directions that lie nearest to them. A mean is a third of the trace. A numerical range is for every force constant being 0.1 eV/Å² stiffer or softer, and a permittivity is given as over a value where a direction that carries a dipole is too flat to resolve. The permittivity between two fields is the change in electric displacement over the change in field, each applied to the relaxed cell. An axis's soft mode is the lowest transverse vibration that gives at least a tenth of the ions' permittivity along it, or else the one that gives most. Where several give about a tenth, a slight change in the forces can change which that is. A negative frequency is an imaginary one. A polar distortion is one that allows a polarisation which the ions on their ideal sites wouldn't, and may be only a dopant's off-centring. Shifts are from the nearest ideal sites, less the anions' mean shift. Their polarisation has no part from the electrons, and includes that of the atoms that move around a dopant or vacancy, which isn't ferroelectricity. Space groups hold within 0.012 Å, and coordinations are Hoppe's effective ones. A cell's framework is the bonds of the cations on Ti's sites, up to 1.3 times each one's mean length. The cell counts as its phase while it keeps most of the ideal framework's bonds, gains few others, and keeps roughly its shape, so it may be tilted, distorted, or rebuilt around a dopant.", "known_errors": ["Against measurements, where the first method is judged by marks that were set beforehand. In these checks alone, a cell with any polar distortion counts as having a 1/ε of 0, since none of the measured crystals is ferroelectric.", "1/ε of titanates and KTaO₃ at room temperature, in r²SCAN+rVV10, PBEsol and the LDA: 5 values are off by a mean 46%, 61% and 32%, or with signs −43%, −61% and −12% (mark 20%). That misses. Scored again afterwards, with each polar cell's own permittivity: 5 values are off by a mean 36%, 42% and 32%, or with signs −33%, −41% and −12%.", "1/ε of rutile, titanates and BaZrO₃ under 50 K, in r²SCAN+rVV10, PBEsol and the LDA: 6 values are off by a mean 32%, 49% and 31%, or with signs −27%, −49% and −2.7% (mark 20%). That misses.", "1/ε between undoped oxides or their axes, in r²SCAN+rVV10, PBEsol and the LDA: 20 changes are off by 23%, 24% and 26% of their mean size (mark 50%); the sign is right in 20, 20 and 20 of 20 (mark 80%). That passes. Scored again afterwards, with each polar cell's own permittivity: 20 changes are off by 24%, 26% and 26% of their mean size; the sign is right in 20, 19 and 20 of 20.", "1/ε with doping or alloying, in rutile, perovskites and MgO, where Al in rutile has only a sign, in r²SCAN+rVV10, PBEsol and the LDA: 7 changes are off by 132%, 122% and 136% of their mean size (mark 50%); the sign is right in 8, 5 and 7 of 10 (mark 80%). That misses. Scored again afterwards, with each polar cell's own permittivity: 7 changes are off by 62%, 72% and 63% of their mean size; the sign is right in 8, 6 and 7 of 10.", "Whether a crystal, alloy or strained film is ferroelectric when cold, in r²SCAN+rVV10, PBEsol and the LDA: it's right in 17, 15 and 17 of 19 (mark 80%). That passes.", "SrTiO₃'s permittivity between ±1 MV/cm at room temperature, from a fit that is probably extrapolated, and which of two directions in rutile a field lowers more, in r²SCAN+rVV10, PBEsol and the LDA: 1 value is off by 39%, 54% and 17%, or with signs 39%, 54% and 17% (mark 30%); the sign is right in 1, 1 and 1 of 1 (mark 100%). That misses.", "Undoped oxides' soft modes at room temperature, in r²SCAN+rVV10, PBEsol and the LDA: 11 values are off by a mean 17%, 27% and 15%, or with signs −14%, −27% and −9% (mark 15%). That misses.", "Undoped oxides' lattice constants at room temperature, in r²SCAN+rVV10, PBEsol and the LDA: 12 values are off by a mean 0.2%, 0.3% and 1.2%, or with signs −0.2%, −0.3% and −1.2% (mark 0.5%). That passes.", "Undoped oxides' optical permittivity, which for the first method is PBEsol's on its structure, in r²SCAN+rVV10, PBEsol and the LDA: 7 values are off by a mean 15%, 16% and 15%, or with signs 15%, 16% and 15% (mark 10%). That misses.", "Undoped oxides' gaps, mostly optical ones, in HSE06, the dielectric-dependent hybrid, r²SCAN+rVV10, PBEsol and the LDA: 18 values are off by a mean 8%, 6%, 29%, 42% and 40%, or with signs −2.6%, 3.0%, −29%, −42% and −40% (mark 10%); 11 changes are off by 38%, 20%, 38%, 48% and 43% of their mean size (mark 50%); the sign is right in 10, 11, 10, 9 and 10 of 11 (mark 80%). That passes.", "A ferroelectric cell's permittivity is that of one frozen domain. So a dopant or strain that makes it more polar can lower it here, and yet raise it at room temperature, by bringing the Curie point nearer. No such permittivity has a check against measurements.", "A finer k-mesh moved a soft mode's force constant by up to 0.1 eV/Å² in rutile, anatase and SrTiO₃, which is about 3% of a permittivity of 100, and 30% of one of 1,000. Equivalent axes can differ by as much. Four cases were repeated whole on finer meshes, which moved their gaps by under 1%.", "In the first 63 repeats in Quantum ESPRESSO, with other potentials, PBEsol's 1/ε differed by a median 3%. Soft crystals differed more: KTaO₃'s permittivity was about 330 here and 2,500 there, and BaO's 109 and 75.", "A doped cell is one arrangement, and not an average over them. So the arrangement, and the cell's shape, can decide the sign of a change, and of a trend with the share.", "The learned potential slightly favours polar forms. Of the first 135 cells that were searched again from another seed, two ended lower, by 1 and 4 meV per formula unit. "], "doubts": ["Some of these results are doubtful; see the notes after them."], "static_permittivity_along_a_b_c": {"r²SCAN+rVV10": [39.2, 39.2, 39.2], "PBEsol": [44.0, 44.0, 44.0], "LDA": [61.0, 61.0, 61.0]}, "mean_static_permittivity": {"r²SCAN+rVV10": 39.2, "PBEsol": 44.0, "LDA": 61.0}, "principal_static_permittivities": {"r²SCAN+rVV10": [27.4, 45.1, 45.1], "PBEsol": [31.3, 50.3, 50.3], "LDA": [42.5, 70.2, 70.2]}, "optical_permittivity_along_a_b_c": {"PBEsol on the r²SCAN+rVV10 structure": [5.68, 5.68, 5.68], "PBEsol": [5.72, 5.72, 5.72], "LDA": [5.9, 5.9, 5.9]}, "along c (the most polarisable axis in PBEsol)": {"static_permittivity's_numerical_range": {"r²SCAN+rVV10": [38.6, 39.9], "PBEsol": [43.2, 44.8], "LDA": [59.5, 62.6]}, "permittivity_between_fields_of_±1_MV_per_cm": {"r²SCAN+rVV10": 40.9, "PBEsol": 46.9, "LDA": 218}, "polarisation_gained_in_each_field_uC_per_cm2": {"r²SCAN+rVV10": [3.99, 3.08], "PBEsol": [4.7, 3.43], "LDA": [34.07, 4.3]}, "energy_stored_in_each_field_J_per_cm3": {"r²SCAN+rVV10": [2.11, 1.5], "PBEsol": [2.54, 1.66], "LDA": [2.72, 2.01]}}, "soft_mode_along_a_b_c_per_cm": {"r²SCAN+rVV10": [233, 233, 233], "PBEsol": [147, 147, 147], "LDA": [147, 147, 147]}, "its_share_of_the_ions'_permittivity": {"r²SCAN+rVV10": [0.53, 0.53, 0.53], "PBEsol": [0.11, 0.11, 0.11], "LDA": [0.22, 0.22, 0.22]}, "the_cell's_lowest_and_highest_optical_vibration_per_cm": {"PBEsol": [96, 768]}, "gap_eV": {"r²SCAN+rVV10": 2.87, "PBEsol": 2.46, "LDA": 2.27, "HSE06": 4.01, "dielectric-dependent hybrid": 4.08}, "dielectric-dependent_hybrid's_share_of_exact_exchange": 0.176, "space_group": {"r²SCAN+rVV10": "R3m, with a polar distortion", "PBEsol": "R3m, with a polar distortion", "LDA": "R3m, with a polar distortion"}, "a_b_c_A": {"r²SCAN+rVV10": [4.021, 4.021, 4.021], "PBEsol": [4.008, 4.008, 4.008], "LDA": [3.967, 3.967, 3.967]}, "angles_deg": {"r²SCAN+rVV10": [90.1, 89.9, 90.1], "PBEsol": [90.1, 89.9, 90.1], "LDA": [90.1, 89.9, 90.1]}, "volume_per_formula_unit_A3": {"r²SCAN+rVV10": 65.0, "PBEsol": 64.38, "LDA": 62.41}, "mean_polar_shift_of_Ti_along_a_b_c_A": {"r²SCAN+rVV10": [-0.099, 0.099, -0.099], "PBEsol": [-0.097, 0.097, -0.097], "LDA": [-0.076, 0.076, -0.076]}, "polarisation_of_the_ions'_shifts_by_formal_charges_uC_per_cm2": {"r²SCAN+rVV10": 19.6, "PBEsol": 19.4, "LDA": 15.7}, "mean_angle_at_the_anions_that_join_octahedra_deg": {"r²SCAN+rVV10": 173.3, "PBEsol": 173.3, "LDA": 174.7}, "what_explains_them_in_r²SCAN+rVV10": {"by_element": {"Ba": {"mean_bond_A": 2.841, "shortest_bond_A": 2.768, "coordination": 11.9, "largest_shift_A": 0.1, "mean_PBEsol_born_charge_along_a_b_c_e": [2.8, 2.8, 2.8]}, "Ti": {"mean_bond_A": 1.949, "shortest_bond_A": 1.866, "coordination": 5.1, "largest_shift_A": 0.19, "mean_PBEsol_born_charge_along_a_b_c_e": [6.04, 6.04, 6.04]}, "Sn": {"mean_bond_A": 2.067, "shortest_bond_A": 2.061, "coordination": 6.0, "largest_shift_A": 0.05, "mean_PBEsol_born_charge_along_a_b_c_e": [5.21, 5.21, 5.21]}, "O": {"largest_shift_A": 0.08, "mean_PBEsol_born_charge_along_a_b_c_e": [-2.91, -2.91, -2.91]}}, "framework's_bonds": {"ideal": 48, "lost": 0, "new": 0}, "valence_edge": {"over_the_mean_potential_at_the_oxygen_cores_eV": 122.02, "elements'_shares": {"O": 0.99}}, "conduction_edge": {"over_the_mean_potential_at_the_oxygen_cores_eV": 124.89, "elements'_shares": {"Ti": 0.88, "O": 0.1}}}, "changes": {"from": "perovskite BaTiO₃, stress-free", "1000 over the mean static permittivity": {"r²SCAN+rVV10": 5.0, "PBEsol": 4.8, "LDA": 5.2, "methods_agree_on_the_sign": "yes"}, "the permittivity between fields of ±1 MV/cm along the most polarisable axis": {"r²SCAN+rVV10": -12.5, "PBEsol": -19.5, "LDA": -41.0, "methods_agree_on_the_sign": "yes"}, "the gap, in eV": {"r²SCAN+rVV10": 0.12, "PBEsol": 0.14, "LDA": 0.14, "HSE06": 0.14, "dielectric-dependent hybrid": 0.2, "methods_agree_on_the_sign": "yes"}}, "r²SCAN+rVV10_structure": {"cell_A": [[8.041, -0.009, 0.009], [-0.009, 8.041, -0.009], [0.009, -0.009, 8.041]], "fractional_positions": {"Ba": "0.9952 0.0013 0.9987; 0.9960 0.0013 0.4960; 0.9960 0.5040 0.9987; 0.9963 0.5037 0.4963; 0.4992 0.0008 0.9992; 0.4987 0.0013 0.4952; 0.4987 0.5048 0.9987; 0.4987 0.5040 0.4960", "Ti": "0.2387 0.2613 0.2496; 0.2404 0.7604 0.2396; 0.2387 0.7504 0.7387; 0.7396 0.2596 0.2396; 0.7496 0.2613 0.7387; 0.7413 0.7587 0.2413; 0.7396 0.7604 0.7404", "Sn": "0.2502 0.2498 0.7502", "O": "0.2523 0.2477 0.0080; 0.0064 0.2476 0.2517; 0.2526 0.9918 0.2517; 0.2524 0.2476 0.4939; 0.9939 0.2476 0.7524; 0.2523 0.9920 0.7523; 0.2526 0.7483 0.0082; 0.0064 0.7471 0.2529; 0.2524 0.4936 0.2517; 0.2524 0.7483 0.5064; 0.0064 0.7483 0.7524; 0.2524 0.5061 0.7524; 0.7517 0.2474 0.0082; 0.5082 0.2474 0.2517; 0.7529 0.9923 0.2529; 0.7517 0.2476 0.5064; 0.5080 0.2477 0.7523; 0.7517 0.9918 0.7526; 0.7529 0.7471 0.0077; 0.5077 0.7471 0.2529; 0.7529 0.4936 0.2529; 0.7529 0.7471 0.5064; 0.5082 0.7483 0.7526; 0.7517 0.4936 0.7524"}}, "notes_on_the_results": {"doubts": ["In the LDA a field of 1 MV/cm seems to switch the cell to another polarisation or form, which may even lie slightly lower, so the permittivity between the fields includes that jump, and may not be reversible.", "In r²SCAN+rVV10, PBEsol and the LDA the cell is polar, so its permittivity may be a frozen ferroelectric's, and far from that at room temperature."]}, "run_times": ["a search with the learned potential PET-MAD, 3 runs (20 to 40 atoms): 73 to 203 s each on 16 vCPUs (AMD EPYC).", "PBEsol relaxation in VASP, 5 runs (40 atoms): 298 to 1,228 s each on 32 vCPUs (AMD EPYC, Intel Xeon).", "PBEsol forces on displaced atoms in VASP, 3 runs (40 atoms): 1,923 to 2,499 s each on 32 vCPUs (AMD EPYC, Intel Xeon).", "r²SCAN+rVV10 relaxation in VASP (40 atoms): 2,034 s on 32 vCPUs (Intel Xeon).", "PBEsol permittivity and Born charges by perturbation theory in VASP, 2 runs (40 atoms): 3,227 to 3,830 s each on 32 vCPUs (AMD EPYC, Intel Xeon).", "r²SCAN+rVV10 forces on displaced atoms in VASP, 3 runs (40 atoms): 1,037 to 1,741 s each on 32 vCPUs (AMD EPYC, Intel Xeon).", "r²SCAN+rVV10 relaxation under constant forces in VASP, 2 runs (40 atoms): 1,812 to 1,910 s each on 32 vCPUs (AMD EPYC).", "r²SCAN+rVV10 levels on a fine mesh in VASP (40 atoms): 1,032 s on 32 vCPUs (AMD EPYC).", "PBEsol relaxation under constant forces in VASP, 2 runs (40 atoms): 449 to 622 s each on 32 vCPUs (AMD EPYC).", "PBEsol levels on a fine mesh in VASP, 2 runs (40 atoms): 386 to 568 s each on 32 vCPUs (Intel Xeon).", "LDA relaxation in VASP (40 atoms): 401 s on 32 vCPUs (AMD EPYC).", "LDA forces on displaced atoms in VASP, 2 runs (40 atoms): 378 to 1,116 s each on 32 vCPUs (AMD EPYC).", "LDA permittivity and Born charges by perturbation theory in VASP (40 atoms): 2,366 s on 32 vCPUs (AMD EPYC).", "LDA relaxation under constant forces in VASP, 3 runs (40 atoms): 489 to 1,280 s each on 32 vCPUs (AMD EPYC, Intel Xeon).", "LDA levels on a fine mesh in VASP (40 atoms): 780 s on 32 vCPUs (AMD EPYC).", "HSE06 single point in VASP, 3 runs (20 to 40 atoms): 410 to 1,192 s each on 32 vCPUs (AMD EPYC).", "dielectric-dependent hybrid single point in VASP (40 atoms): 764 s on 32 vCPUs (AMD EPYC).", "PBEsol relaxation in VASP, 7 runs (20 atoms): 140 to 409 s each on 16 vCPUs (AMD EPYC, Intel Xeon).", "PBEsol forces on displaced atoms in VASP, 4 runs (20 atoms): 578 to 845 s each on 16 vCPUs (AMD EPYC).", "r²SCAN+rVV10 relaxation in VASP, 2 runs (20 atoms): 628 to 1,662 s each on 16 vCPUs (AMD EPYC).", "PBEsol permittivity and Born charges by perturbation theory in VASP, 2 runs (20 atoms): 1,086 to 1,120 s each on 16 vCPUs (AMD EPYC, Intel Xeon).", "r²SCAN+rVV10 forces on displaced atoms in VASP, 4 runs (20 atoms): 716 to 1,218 s each on 16 vCPUs (AMD EPYC).", "LDA relaxation in VASP, 2 runs (20 atoms): 174 to 349 s each on 16 vCPUs (AMD EPYC, Intel Xeon).", "LDA forces on displaced atoms in VASP, 2 runs (20 atoms): 438 to 547 s each on 16 vCPUs (AMD EPYC).", "PBEsol levels on a fine mesh in VASP, 2 runs (20 atoms): 127 to 291 s each on 16 vCPUs (AMD EPYC, Intel Xeon)."]}